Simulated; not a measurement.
{"formula": "SrLaAuTeSe2", "space_group": "Cmcm", "property": "electronic permittivity and Born charges", "method": {"name": "HSE06 perturbation theory, with the ions held, on the structure from r²SCAN+rVV10", "program": "dft", "known_error": "In our tests of HSE06 on 19 crystals without moments, the electronic permittivity was typically 2% from the measured one, and at worst 35% too low."}, "notes": ["The indices and the reflectance, at normal incidence, hold well below the gap and above the vibrations, and the polarisability is by Clausius and Mossotti's relation. A single permittivity is a mean over directions, and the single index and the reflectance follow from the mean electronic permittivity. The principal indices are listed lowest first, and the birefringence is their spread.", "Tensors have x along a and y in the plane of a and b, and a Born tensor is that of the atom at its site's listed position, with a row for each direction of the field.", "The structure's stability wasn't tested in HSE06.", "The values leave out spin–orbit coupling.", "The remaining notes are on the crystal's structure and ground state.", "The gap in r²SCAN+rVV10 is typically 20 to 30% too narrow, by our tests."], "caution": "Some of these results are doubtful; see the notes after them.", "structure": {"cell": {"a": 4.269, "b": 14.288, "c": 11.54}, "sites": [["Sr", "4c", 0, 0.2205, 0.25], ["La", "4a", 0, 0, 0], ["Au", "4c", 0, 0.5254, 0.25], ["Te", "4c", 0, 0.8995, 0.25], ["Se", "8f", 0, 0.361, 0.5709]], "relaxed_in": "r²SCAN+rVV10", "starting_structure": "a calculated one from the Open Quantum Materials Database"}, "values": {"electronic_permittivity": 6.97, "refractive_index": 2.64, "principal_refractive_indices": [2.514, 2.686, 2.718], "birefringence": 0.204, "reflectance_below_the_gap": 0.203, "electronic_polarisability_Å3_per_formula_unit": 28.0, "electronic_permittivity_tensor": [[7.39, 0, 0], [0, 6.32, 0], [0, 0, 7.21]], "born_charges_e": [{"site": "Sr", "mean": 2.85, "tensor": [[2.9, 0, 0], [0, 3.48, 0], [0, 0, 2.18]]}, {"site": "La", "mean": 3.78, "tensor": [[4.35, 0, 0], [0, 2.16, 0.18], [0, 0.6, 4.82]]}, {"site": "Au", "mean": 0.62, "tensor": [[0.69, 0, 0], [0, 0.73, 0], [0, 0, 0.44]]}, {"site": "Te", "mean": -2.41, "tensor": [[-2.32, 0, 0], [0, -2.14, 0], [0, 0, -2.78]]}, {"site": "Se", "mean": -2.42, "tensor": [[-2.81, 0, 0], [0, -2.12, 0.31], [0, 0.42, -2.33]]}]}, "ground_state": {"method": "r²SCAN+rVV10", "program": "dft", "energy_above_hull_meV_per_atom": 104, "magnetic_order": "none"}, "notes_on_the_results": {"notes": ["Those differ slightly, which adds to the error of any difference between the runs, and can by itself fail a check.", "The field's first k-mesh was too coarse, so HSE06's response is from a finer one.", "Where the gap without exact exchange is narrow or closed, as it is here, HSE06's electronic permittivity can be far off."]}, "run_times": {"this_property": ["HSE06 single point (12 atoms, 24 k-points): 31 s on 16 vCPUs (Intel Xeon).", "HSE06 DFPT permittivity and Born charges with their ground state (12 atoms, 24 k-points): 21 min on 32 vCPUs (Intel Xeon).", "r²SCAN DFPT permittivity and Born charges with their ground state (12 atoms, 24 k-points): 76 s on 16 vCPUs (AMD EPYC).", "r²SCAN DFPT permittivity and Born charges with their ground state (12 atoms, 80 k-points, 240-point k-mesh for the density and further k-points of its own for the field's response): 1.7 min on 16 vCPUs (AMD EPYC).", "HSE06 DFPT permittivity and Born charges with their ground state (12 atoms, 96 k-points, further k-points of its own for the field's response): 11 min on 32 vCPUs (Intel Xeon).", "Together these used 18 vCPU-hours."]}}